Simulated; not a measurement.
{"formula": "SrMg3Br8", "space_group": "R-3m", "property": "refractive index and optical absorption", "method": {"name": "r²SCAN+rVV10 by independent particles, moved to HSE06's gap, without excitons, local fields, phonons or spin–orbit coupling", "program": "dft", "known_error": "In our tests on 54 crystals with direct gaps over 1.2 eV, it missed the refractive index measured below the gap by 3% on average, while Abbe numbers were about a quarter too high, and absorption near the edge was often only half the measured."}, "notes": ["Local fields would lower the index and the absorption most for light polarised perpendicular to its layers. In our tests on four layered semiconductors, that index less the one within the layers was 0.2 to 0.6 too high, so a large birefringence may be half the real one, and a small one many times too small or of the wrong sign.", "The onsets rest on HSE06's gap, which is too narrow in such halides, and leave out excitons, which lower a real edge and so take back part of that error. In our tests on five, that gap lay from 1.5 eV under the measured edge of absorption to 0.3 above it.", "The remaining notes are on the crystal's structure and ground state.", "The gap of a halide in r²SCAN+rVV10 is typically 25 to 35% too narrow, by our tests."], "caution": "Some of these results are doubtful; see the notes after them.", "values": {"refractive_index_at_long_wavelengths": 1.81, "electronic_permittivity": 3.29, "refractive_index_at_589_nm": 1.85, "refractive_index_at_589_nm_by_polarisation": {"across c": 1.86, "along c": 1.83}, "birefringence_at_long_wavelengths": 0.03, "birefringence_at_589_nm": 0.032, "abbe_number": 35, "onset_of_direct_absorption_at_1_per_μm_eV": 5.24, "onset_above_band_gap_eV": 0.12, "onset_of_direct_absorption_at_10_per_μm_eV": 6.25, "direct_absorption_at_589_nm_per_μm": 0, "efficiency_of_an_ideal_solar_cell_0.5_μm_thick_by_direct_absorption_percent": 0.0}, "structure": {"cell": {"a": 8.04, "c": 18.771}, "sites": [["Sr", "3a", 0, 0, 0], ["Mg", "9e", 0.5, 0, 0], ["Br", "6c", 0, 0, 0.2537], ["Br", "18h", 0.1514, 0.8486, 0.5857]], "relaxed_in": "r²SCAN+rVV10", "starting_structure": "a calculated one from the Alexandria database"}, "ground_state": {"method": "r²SCAN+rVV10", "program": "dft", "energy_above_hull_meV_per_atom": 57, "magnetic_order": "none"}, "notes_on_the_results": {"notes": ["Every transition is moved up by 0.49 eV, which makes the least direct gap 5.12 eV, as in HSE06. That is also its band gap.", "The transition across r²SCAN+rVV10's least direct gap, at Γ, is allowed: its Kane energy 2|p|²/m is 2.81 eV, as a mean over polarisations (0.00 across c and 8.4 along c).", "Some polarisation reaches 1 per μm at 5.13 eV, and at 5.36 eV all of them do, a spread of 0.22 eV. By axis, it is first reached at 5.36 eV across c and 5.13 eV along c.", "Up to 12 eV, the mean ε₂, smoothed by 0.1 eV, has peaks of 6.1 at 7.9 eV and 6.0 at 9.9 eV.", "Spin–orbit coupling, which is left out, narrows the least direct gap by 0.13 eV, and may move the onsets by as much.", "The remaining notes are on the crystal's structure and ground state.", "The crystal's relaxation began in space group C2/m with 12 atoms in the primitive cell, and ended within 0.03 Å of the higher symmetry of space group R-3m."]}, "run_times": {"this_property": ["HSE06 single point with band energies (12 atoms, 16 k-points, bands at 3 k-points): 13 s on 16 vCPUs (Intel Xeon).", "r²SCAN+rVV10 single point with independent-particle optics (12 atoms, 48 k-points, 12-point k-mesh for the optics, 115 bands, k·p interpolation between the k-points): 90 s on 4 vCPUs (Intel Xeon).", "r²SCAN+rVV10 single point with independent-particle optics (12 atoms, 48 k-points, 1 k-point for the optics, 40 empty bands): 42 s on 4 vCPUs (Intel Xeon).", "Together these used 12 vCPU-minutes."]}}